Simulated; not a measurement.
{"formula": "Rh2CrGa", "space_group": "P4/mmm", "property": "electric field gradients and quadrupole couplings", "method": {"name": "r²SCAN", "program": "dft", "known_error": "In our tests on 74 crystals, none a known magnet or with a U, 83 quadrupole couplings lay typically 10% from the measured ones, but small ones can be far off, and in four salts with nearly degenerate d orbitals Fe's Mössbauer splittings were mostly 1.6 to 3 times too large."}, "notes": ["The gradients are for atoms at rest. Vzz is the tensor's principal value of largest size. A coupling is the size of eQVzz/h, for the isotope's tabulated quadrupole moment Q (Stone, IAEA, INDC(NDS)-0833, 2021).", "The gradients are those of the magnetic state, whose order, uneven filling of the orbitals or slight distortion can give a site a gradient or an asymmetry that the structure's symmetry forbids. Where it makes a site's atoms differ, the largest is given. An NQR line leaves out the hyperfine field of that order, which would split it.", "The remaining notes are on the crystal's structure and ground state.", "r²SCAN puts the magnetic metals Cr, Fe and Co too low in energy beside many of their compounds, so one that has been made can seem unstable, most of all where that element is among its competing phases.", "r²SCAN can give a metal moments that are too large, or that the real one lacks, and can choose the wrong order."], "caution": "Some of these results are doubtful; see the notes after them.", "structure": {"cell": {"a": 4.219, "c": 3.071}, "sites": [["Rh", "2e", 0, 0.5, 0.5], ["Cr", "1a", 0, 0, 0], ["Ga", "1c", 0.5, 0.5, 0]], "relaxed_in": "r²SCAN", "starting_structure": "a calculated one from the Open Quantum Materials Database"}, "values": {"sites": {"Rh": {"Vzz_1e21_V_per_m2": -0.1, "asymmetry": 0.59}, "Cr": {"Vzz_1e21_V_per_m2": -0.22, "asymmetry": 0.0, "isotope": "53Cr", "quadrupole_coupling_size_MHz": 0.805, "highest_NQR_line_MHz": 0.402}, "Ga": {"Vzz_1e21_V_per_m2": 2.66, "asymmetry": 0.0, "Vzz_axis": "along c", "isotope": "69Ga", "quadrupole_coupling_size_MHz": 11.0, "highest_NQR_line_MHz": 5.5}}}, "ground_state": {"method": "r²SCAN", "program": "dft", "energy_above_hull_meV_per_atom": 9, "magnetic_order": "antiferromagnetic"}, "notes_on_the_results": {"notes": ["By Löwdin's projections, Ga's p orbital along the axis of Vzz holds 0.71 electrons, and the two across it 0.84 each on average. These counts move charge from anions to cations, so they compare only between sites with like neighbours, and to about 0.03 electron. In our tests an imbalance of under 0.2 electron followed the gradient poorly.", "At Rh and Cr, a coarser mesh of k-points may change the gradient by up to a quarter, or by 0.04 × 10²¹ V/m² where it is small.", "The remaining notes are on the crystal's structure and ground state.", "The crystal lies 9 meV per atom above another structure of this formula, one from the Materials Project in space group Fm-3m."]}, "run_times": {"this_property": ["r²SCAN single point with electric field gradients, 2 runs (8 atoms, spin-polarised): 16 s (12×12×12 k-mesh) and 34 s (16×16×16 k-mesh) on 16 vCPUs (Intel Xeon).", "r²SCAN single point (8 atoms, 864 k-points, spin-polarised): 51 s on 4 vCPUs (Intel Xeon).", "Together these used 17 vCPU-minutes."]}}